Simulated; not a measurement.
{"formula": "Sr3Ag2I8", "space_group": "C2/m", "property": "relaxed structure and formation energy", "method": {"name": "r²SCAN+rVV10", "program": "our DFT code"}, "notes": ["A learned potential took the relaxation's first steps, and DFT finished it. No distortion of lower symmetry was looked for, except any that an order of spins or orbitals brings, so the crystal may be unstable against one.", "The values with spin–orbit coupling rest on a further run, with no atom moved. All the others leave it out. In our tests on six compounds, our DFT code and VASP differed by 0.01 eV per atom on average in the coupling's effect on the formation energy.", "The hull is built from a list of measured and predicted phases of these elements, in the same method. Most of those were relaxed by a learned potential and then loosely by DFT, which in a few left the potential's cell as it was.", "In our tests the cohesive energies of 22 transition metals missed by 0.4 eV per atom on average, and a compound carries its elements' errors in proportion.", "A label such as Sr1 counts that element's sites, in the structure's order.", "The formation energy is relative to fcc Ag, fcc Sr (ferromagnetic in r²SCAN+rVV10, unlike the real metal; the moments lower that metal by about 8 meV per Sr atom) and solid I₂.", "Our list of phases has no other structure of this formula, so none was compared.", "r²SCAN+rVV10 puts Cu's and Ag's filled d levels too high, so such a compound's gap is typically 1 to 2 eV too narrow, and can close.", "With spin–orbit coupling a gap in r²SCAN+rVV10 is usually too narrow, so it needn't be nearer the real one than the gap without."], "values": {"formation_energy_eV_per_atom": -1.397, "energy_above_hull_meV_per_atom": 32, "cohesive_energy_eV_per_atom": 3.23, "band_gap_eV": 3.17, "gap_is_direct": true, "least_direct_gap_eV": 3.17, "density_g_per_cm3": 4.6, "volume_Å3_per_atom": 41.5, "magnetic_order": "none", "formation_energy_with_spin_orbit_eV_per_atom": -1.379, "band_gap_with_spin_orbit_eV": 2.88, "least_direct_gap_with_spin_orbit_eV": 2.88, "dimensions_of_bonding": 3, "is_polar": false, "nearest_neighbours_Å": {"Ag–I": 2.78, "Sr–I": 3.26}, "neighbours": {"Ag": "4 I (3 at 2.78 and 1 at 3.70 Å) and 1 Ag at 2.96 Å [AgI₄, all to one side, with angles of 82, 83, 118 and 119°; 3 more I at 4.30 to 4.33 Å]", "Sr1": "6 I (4 at 3.27 and 2 at 3.29 Å) [SrI₆ octahedron]", "Sr2": "6 I (2 at 3.26, 2 at 3.27 and 2 at 3.29 Å) [SrI₆ octahedron]", "I1": "3 Sr at 3.29 Å and 1 Ag at 3.70 Å", "I2": "1 Ag at 2.78 Å and 2 Sr at 3.26 Å", "I3": "1 Ag at 2.78 Å and 2 Sr at 3.27 Å"}, "lowest_mixture_of_other_formulas": [{"formula": "SrI2", "space_group": "Pnma", "share_of_atoms": 0.692, "formation_energy_eV_per_atom": -1.944, "structure_is_from": "the Materials Project"}, {"formula": "AgI", "space_group": "P6_3mc", "share_of_atoms": 0.308, "formation_energy_eV_per_atom": -0.269, "structure_is_from": "the Materials Project"}], "energy_above_that_mixture_meV_per_atom": 32}, "structure": {"cell": {"a": 15.023, "b": 9.441, "c": 8.158, "beta": 111.17}, "sites": [["Ag", "4i", 0.3943, 0, 0.9271], ["Sr", "2a", 0, 0, 0], ["Sr", "4h", 0, 0.2534, 0.5], ["I", "4i", 0.1301, 0, 0.7511], ["I", "4i", 0.3681, 0, 0.2479], ["I", "8j", 0.1313, 0.246, 0.2566]], "relaxed_in": "r²SCAN+rVV10", "before_relaxation": {"source": "a calculated one from the Alexandria database", "space_group": "C2/m", "cell": {"a": 16.499, "b": 9.481, "c": 8.247, "beta": 109.92}, "sites": [["Ag", "4i", 0.3998, 0, 0.935], ["Sr", "2a", 0, 0, 0], ["Sr", "4h", 0, 0.2548, 0.5], ["I", "4i", 0.1167, 0, 0.7447], ["I", "4i", 0.3753, 0, 0.2549], ["I", "8j", 0.1216, 0.2474, 0.2523]]}}, "notes_on_the_results": {"notes": ["Through its 4 I, Ag shares corners with 9 Sr. Through its 6 I, each Sr shares edges with 4 Sr, and corners with 6 Ag.", "The crystal's strongest bonds, judged by their lengths, formed layers before its relaxation, and now form a three-dimensional network. A bond that joins them, Ag–I, has shortened from 4.39 to 3.70 Å.", "No moments survive from a start with parallel spins.", "The band gap is direct, at Γ."], "on_the_method": {"known_error": "On compounds with a large volume per atom in our tests, it missed measured formation enthalpies by 0.06 eV per atom and volumes by 1.7% on average. Its competing phases and elements may have used any of our builds. Put on one zero, their energies agreed within 0.13 meV per atom in nine of ten, but about one magnetic run in fifty ended in another state."}}, "run_times": {"relaxation_and_ground_state": ["The learned potential PET-MAD, first guess at the structure, which DFT may not use (13 atoms): 12 s on 4 vCPUs (Intel Xeon).", "Our DFT code, r²SCAN+rVV10 single point (13 atoms, 24 k-points, spin-polarised): 10 s on 16 vCPUs (Intel Xeon).", "Our DFT code, r²SCAN+rVV10 single point (13 atoms, 16 k-points): 11 s on 4 vCPUs (Intel Xeon).", "Our DFT code, r²SCAN+rVV10 relaxation, 2 runs (13 atoms): 8 s (80 k-points, 2 steps) and 19 s (24 k-points, 7 steps) on 16 vCPUs.", "Our DFT code, r²SCAN+rVV10 single point with band energies (13 atoms, 24 k-points, bands at 66 k-points): 30 s on 16 vCPUs (Intel Xeon).", "Our DFT code, r²SCAN+rVV10 single point with band energies (13 atoms, 24 k-points, bands at 5 k-points): 25 s on 4 vCPUs (Intel Xeon).", "Our DFT code, r²SCAN+rVV10+SOC single point with band energies, 2 runs (13 atoms, 16 k-points): 19 s (with a search for the band edges over many further k-points) and 21 s (bands at 9 k-points) on 16 vCPUs.", "Together these used 32 vCPU-minutes."]}}